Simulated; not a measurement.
{"material": "amorphous Sc₀.₈Y₀.₂O₁.₅ on GaN", "family": "amorphous insulators on GaN and silicon carbide", "design": {"channel": "GaN", "host": "Sc", "guest": "Y", "share": 0.2, "nitrogen": 0}, "what": "one periodic stack of amorphous Sc₀.₈Y₀.₂O₁.₅ and GaN(0001), with two interfaces", "formula": "Ga120Sc35Y9H18N120O75", "method": "Quenched from the melt with the learned potential PET-MAD, and partly relaxed in r²SCAN with the channel's inner planes held. The barriers use this stack's line-up, HSE06 edges for the channel, and dielectric-dependent PBE0 edges for the vibrating glass. The channel is two mirrored halves, whose backs are capped with hydrogen and face each other across a gap.", "check_against_measurements": {"summary": "Barriers for holes were compared with 18 photoemission values from three groups, mostly of simple oxides on GaN. A change of insulator within one group's values was 0.63 eV off, against 1.03 eV for predicting no change, but among the metal oxides alone it was hardly better than predicting no change. Barriers for electrons failed the same check (1.6 eV off, no better than no change), and oxynitrides, the interface's own dipole and the other properties are unchecked.", "properties": {"barrier for holes": {"bar": "missed, with an error in a change of 0.63 eV, where 0.5 was allowed and predicting no change gives 1.03", "least_change_taken_as_resolved": "0.65 eV"}}, "failed": {"barrier for electrons": "an error in a change of 1.63 eV, against a bar of 0.50 and 1.60 for predicting no change"}}, "known_limit": "Against 12 measured cases on GaN and SiC, ten of this method's conduction edges were within about 0.8 eV, as often high as low. MgO's was about 3 eV too low, and that of an oxide of Al and Ti 1.5 eV too high. So a change in the barrier for electrons between insulators was no better than predicting none.", "caveats": ["By our own rule, a cell is partly crystallised if its cations' strongest Bragg peak is over half a perfect crystal's. Glassy ones have 0.15 to 0.4 of it, and some lie between.", "The hybrid's gaps of these glasses can miss those of real films by about 2 eV either way. Silica's is 9.9 eV against a measured 8.9 (Afanas'ev and Stesmans, 2000), and MgO's barriers on GaN are 2.3 eV for holes and 0.1 for electrons, against a measured 1.2 and 2.8 (Supardan and colleagues, 2019)."], "quench_ps": 13.8, "partly_crystallised": false, "strongest_bragg_peak_of_the_cations": 0.462, "barriers_ev": {"electrons": 1.86, "holes": 0.94}, "r2scan_gap_at_one_k_point_ev": 2.054, "largest_force_left_ev_angstrom": 0.049, "structure_from_learned_potential": {"lattice_angstrom": [[9.567, 5.524, 0.0], [-9.567, 5.524, 0.0], [0.0, 0.0, 44.657]], "sites_fractional": [["Ga", 0.0032, 0.5045, 0.6205], ["Ga", 0.1708, 0.8411, 0.6272], ["Ga", 0.0055, 0.0047, 0.6281], ["Ga", 0.1719, 0.3381, 0.6279], ["Ga", 0.3415, 0.6757, 0.6276], ["Ga", 0.3382, 0.1748, 0.6273], ["Ga", 0.505, 0.5062, 0.6298], ["Ga", 0.6702, 0.8381, 0.6287], ["Ga", 0.5064, 0.0071, 0.6266], ["Ga", 0.6677, 0.3384, 0.6296], ["Ga", 0.8361, 0.6743, 0.6304], ["Ga", 0.8346, 0.1716, 0.6275], ["N", 0.1712, 0.6724, 0.6138], ["N", 0.3385, 0.007, 0.6133], ["N", 0.17, 0.1711, 0.6132], ["N", 0.3386, 0.5061, 0.6141], ["N", 0.5065, 0.8408, 0.6129], ["N", 0.5047, 0.3413, 0.6139], ["N", 0.6699, 0.671, 0.6144], ["N", 0.8376, 0.0049, 0.6142], ["N", 0.6708, 0.1755, 0.6131], ["N", 0.8357, 0.506, 0.6149], ["N", 0.0016, 0.8363, 0.6137], ["N", 0.0041, 0.3378, 0.6135], ["Ga", 0.1693, 0.6691, 0.5692], ["Ga", 0.3344, 0.0014, 0.5698], ["Ga", 0.167, 0.1667, 0.5699], ["Ga", 0.3348, 0.5006, 0.5705], ["Ga", 0.5016, 0.8345, 0.5697], ["Ga", 0.5005, 0.3347, 0.5704], ["Ga", 0.6667, 0.6671, 0.5707], ["Ga", 0.8336, 0.9999, 0.5704], ["Ga", 0.667, 0.168, 0.5699], ["Ga", 0.8312, 0.5007, 0.5699], ["Ga", 0.9995, 0.8335, 0.5703], ["Ga", 0.0006, 0.3319, 0.5692], ["N", 0.0, 0.5, 0.5558], ["N", 0.1667, 0.8333, 0.5558], ["N", 0.0, 0.0, 0.5558], ["N", 0.1667, 0.3333, 0.5558], ["N", 0.3333, 0.6667, 0.5558], ["N", 0.3333, 0.1667, 0.5558], ["N", 0.5, 0.5, 0.5558], ["N", 0.6667, 0.8333, 0.5558], ["N", 0.5, 0.0, 0.5558], ["N", 0.6667, 0.3333, 0.5558], ["N", 0.8333, 0.6667, 0.5558], ["N", 0.8333, 0.1667, 0.5558], ["Ga", 0.0, 0.5, 0.512], ["Ga", 0.1667, 0.8333, 0.512], ["Ga", 0.0, 0.0, 0.512], ["Ga", 0.1667, 0.3333, 0.512], ["Ga", 0.3333, 0.6667, 0.512], ["Ga", 0.3333, 0.1667, 0.512], ["Ga", 0.5, 0.5, 0.512], ["Ga", 0.6667, 0.8333, 0.512], ["Ga", 0.5, 0.0, 0.512], ["Ga", 0.6667, 0.3333, 0.512], ["Ga", 0.8333, 0.6667, 0.512], ["Ga", 0.8333, 0.1667, 0.512], ["N", 0.1667, 0.6667, 0.4976], ["N", 0.3333, 1.0, 0.4976], ["N", 0.1667, 0.1667, 0.4976], ["N", 0.3333, 0.5, 0.4976], ["N", 0.5, 0.8333, 0.4976], ["N", 0.5, 0.3333, 0.4976], ["N", 0.6667, 0.6667, 0.4976], ["N", 0.8333, 1.0, 0.4976], ["N", 0.6667, 0.1667, 0.4976], ["N", 0.8333, 0.5, 0.4976], ["N", 0.0, 0.8333, 0.4976], ["N", 1.0, 0.3333, 0.4976], ["Ga", 0.1667, 0.6667, 0.4538], ["Ga", 0.3333, 1.0, 0.4538], ["Ga", 0.1667, 0.1667, 0.4538], ["Ga", 0.3333, 0.5, 0.4538], ["Ga", 0.5, 0.8333, 0.4538], ["Ga", 0.5, 0.3333, 0.4538], ["Ga", 0.6667, 0.6667, 0.4538], ["Ga", 0.8333, 1.0, 0.4538], ["Ga", 0.6667, 0.1667, 0.4538], ["Ga", 0.8333, 0.5, 0.4538], ["Ga", 0.0, 0.8333, 0.4538], ["Ga", 1.0, 0.3333, 0.4538], ["N", 0.0, 0.5, 0.4395], ["N", 0.1667, 0.8333, 0.4395], ["N", 0.0, 0.0, 0.4395], ["N", 0.1667, 0.3333, 0.4395], ["N", 0.3333, 0.6667, 0.4395], ["N", 0.3333, 0.1667, 0.4395], ["N", 0.5, 0.5, 0.4395], ["N", 0.6667, 0.8333, 0.4395], ["N", 0.5, 0.0, 0.4395], ["N", 0.6667, 0.3333, 0.4395], ["N", 0.8333, 0.6667, 0.4395], ["N", 0.8333, 0.1667, 0.4395], ["Ga", 0.0, 0.5, 0.3957], ["Ga", 0.1667, 0.8333, 0.3957], ["Ga", 0.0, 0.0, 0.3957], ["Ga", 0.1667, 0.3333, 0.3957], ["Ga", 0.3333, 0.6667, 0.3957], ["Ga", 0.3333, 0.1667, 0.3957], ["Ga", 0.5, 0.5, 0.3957], ["Ga", 0.6667, 0.8333, 0.3957], ["Ga", 0.5, 0.0, 0.3957], ["Ga", 0.6667, 0.3333, 0.3957], ["Ga", 0.8333, 0.6667, 0.3957], ["Ga", 0.8333, 0.1667, 0.3957], ["N", 0.1667, 0.6667, 0.3813], ["N", 0.3333, 1.0, 0.3813], ["N", 0.1667, 0.1667, 0.3813], ["N", 0.3333, 0.5, 0.3813], ["N", 0.5, 0.8333, 0.3813], ["N", 0.5, 0.3333, 0.3813], ["N", 0.6667, 0.6667, 0.3813], ["N", 0.8333, 1.0, 0.3813], ["N", 0.6667, 0.1667, 0.3813], ["N", 0.8333, 0.5, 0.3813], ["N", 0.0, 0.8333, 0.3813], ["N", 1.0, 0.3333, 0.3813], ["H", 0.3333, 1.0, 0.3585], ["H", 0.1667, 0.1667, 0.3585], ["H", 0.3333, 0.5, 0.3585], ["H", 0.5, 0.8333, 0.3585], ["H", 0.6667, 0.6667, 0.3585], ["H", 0.6667, 0.1667, 0.3585], ["H", 0.8333, 0.5, 0.3585], ["H", 0.0, 0.8333, 0.3585], ["H", 1.0, 0.3333, 0.3585], ["Ga", 0.9946, 0.4977, 0.999], ["Ga", 0.1615, 0.8299, 0.0003], ["Ga", 0.9964, 0.9984, 0.9996], ["Ga", 0.1644, 0.3318, 0.9984], ["Ga", 0.3299, 0.6659, 0.0006], ["Ga", 0.3288, 0.1636, 0.9984], ["Ga", 0.4963, 0.495, 0.9996], ["Ga", 0.6631, 0.8303, 0.0005], ["Ga", 0.4994, 0.9983, 0.0004], ["Ga", 0.6624, 0.3323, 0.9998], ["Ga", 0.8284, 0.664, 0.999], ["Ga", 0.832, 0.1624, 0.9988], ["N", 0.1617, 0.6633, 0.0142], ["N", 0.3306, 0.9983, 0.0136], ["N", 0.1636, 0.1654, 0.0136], ["N", 0.3303, 0.4974, 0.0139], ["N", 0.4969, 0.8314, 0.0148], ["N", 0.4954, 0.3289, 0.014], ["N", 0.6625, 0.6626, 0.0141], ["N", 0.8304, 0.997, 0.0143], ["N", 0.6668, 0.1672, 0.0138], ["N", 0.8293, 0.4979, 0.0139], ["N", 0.9951, 0.8313, 0.0141], ["N", 0.9973, 0.3313, 0.0131], ["Ga", 0.1659, 0.6661, 0.058], ["Ga", 0.3331, 0.0002, 0.0577], ["Ga", 0.1665, 0.1668, 0.0576], ["Ga", 0.3329, 0.4993, 0.0578], ["Ga", 0.4997, 0.8331, 0.0583], ["Ga", 0.4994, 0.3326, 0.0579], ["Ga", 0.6664, 0.666, 0.0579], ["Ga", 0.8333, 0.9999, 0.058], ["Ga", 0.6672, 0.1671, 0.0577], ["Ga", 0.8331, 0.4999, 0.0578], ["Ga", 0.9992, 0.8331, 0.0579], ["Ga", 0.9998, 0.3331, 0.0574], ["N", 0.0, 0.5, 0.0725], ["N", 0.1667, 0.8333, 0.0725], ["N", 0.0, 0.0, 0.0725], ["N", 0.1667, 0.3333, 0.0725], ["N", 0.3333, 0.6667, 0.0725], ["N", 0.3333, 0.1667, 0.0725], ["N", 0.5, 0.5, 0.0725], ["N", 0.6667, 0.8333, 0.0725], ["N", 0.5, 0.0, 0.0725], ["N", 0.6667, 0.3333, 0.0725], ["N", 0.8333, 0.6667, 0.0725], ["N", 0.8333, 0.1667, 0.0725], ["Ga", 0.0, 0.5, 0.1163], ["Ga", 0.1667, 0.8333, 0.1163], ["Ga", 0.0, 0.0, 0.1163], ["Ga", 0.1667, 0.3333, 0.1163], ["Ga", 0.3333, 0.6667, 0.1163], ["Ga", 0.3333, 0.1667, 0.1163], ["Ga", 0.5, 0.5, 0.1163], ["Ga", 0.6667, 0.8333, 0.1163], ["Ga", 0.5, 0.0, 0.1163], ["Ga", 0.6667, 0.3333, 0.1163], ["Ga", 0.8333, 0.6667, 0.1163], ["Ga", 0.8333, 0.1667, 0.1163], ["N", 0.1667, 0.6667, 0.1307], ["N", 0.3333, 1.0, 0.1307], ["N", 0.1667, 0.1667, 0.1307], ["N", 0.3333, 0.5, 0.1307], ["N", 0.5, 0.8333, 0.1307], ["N", 0.5, 0.3333, 0.1307], ["N", 0.6667, 0.6667, 0.1307], ["N", 0.8333, 1.0, 0.1307], ["N", 0.6667, 0.1667, 0.1307], ["N", 0.8333, 0.5, 0.1307], ["N", 0.0, 0.8333, 0.1307], ["N", 1.0, 0.3333, 0.1307], ["Ga", 0.1667, 0.6667, 0.1745], ["Ga", 0.3333, 1.0, 0.1745], ["Ga", 0.1667, 0.1667, 0.1745], ["Ga", 0.3333, 0.5, 0.1745], ["Ga", 0.5, 0.8333, 0.1745], ["Ga", 0.5, 0.3333, 0.1745], ["Ga", 0.6667, 0.6667, 0.1745], ["Ga", 0.8333, 1.0, 0.1745], ["Ga", 0.6667, 0.1667, 0.1745], ["Ga", 0.8333, 0.5, 0.1745], ["Ga", 0.0, 0.8333, 0.1745], ["Ga", 1.0, 0.3333, 0.1745], ["N", 0.0, 0.5, 0.1888], ["N", 0.1667, 0.8333, 0.1888], ["N", 0.0, 0.0, 0.1888], ["N", 0.1667, 0.3333, 0.1888], ["N", 0.3333, 0.6667, 0.1888], ["N", 0.3333, 0.1667, 0.1888], ["N", 0.5, 0.5, 0.1888], ["N", 0.6667, 0.8333, 0.1888], ["N", 0.5, 0.0, 0.1888], ["N", 0.6667, 0.3333, 0.1888], ["N", 0.8333, 0.6667, 0.1888], ["N", 0.8333, 0.1667, 0.1888], ["Ga", 0.0, 0.5, 0.2326], ["Ga", 0.1667, 0.8333, 0.2326], ["Ga", 0.0, 0.0, 0.2326], ["Ga", 0.1667, 0.3333, 0.2326], ["Ga", 0.3333, 0.6667, 0.2326], ["Ga", 0.3333, 0.1667, 0.2326], ["Ga", 0.5, 0.5, 0.2326], ["Ga", 0.6667, 0.8333, 0.2326], ["Ga", 0.5, 0.0, 0.2326], ["Ga", 0.6667, 0.3333, 0.2326], ["Ga", 0.8333, 0.6667, 0.2326], ["Ga", 0.8333, 0.1667, 0.2326], ["N", 0.1667, 0.6667, 0.247], ["N", 0.3333, 1.0, 0.247], ["N", 0.1667, 0.1667, 0.247], ["N", 0.3333, 0.5, 0.247], ["N", 0.5, 0.8333, 0.247], ["N", 0.5, 0.3333, 0.247], ["N", 0.6667, 0.6667, 0.247], ["N", 0.8333, 1.0, 0.247], ["N", 0.6667, 0.1667, 0.247], ["N", 0.8333, 0.5, 0.247], ["N", 0.0, 0.8333, 0.247], ["N", 1.0, 0.3333, 0.247], ["H", 0.3333, 1.0, 0.2698], ["H", 0.1667, 0.1667, 0.2698], ["H", 0.3333, 0.5, 0.2698], ["H", 0.5, 0.8333, 0.2698], ["H", 0.6667, 0.6667, 0.2698], ["H", 0.6667, 0.1667, 0.2698], ["H", 0.8333, 0.5, 0.2698], ["H", 0.0, 0.8333, 0.2698], ["H", 1.0, 0.3333, 0.2698], ["O", 0.6621, 0.3391, 0.6707], ["O", 0.6703, 0.02, 0.7193], ["Y", 0.5561, 0.2495, 0.806], ["Sc", 0.154, 0.1658, 0.9333], ["O", 0.2909, 0.0297, 0.7862], ["Sc", 0.2061, 0.3732, 0.879], ["O", 0.9936, 0.0016, 0.9573], ["O", 0.2668, 0.6794, 0.8395], ["Sc", 0.6691, 0.1694, 0.9374], ["O", 0.8456, 0.8413, 0.7221], ["O", 0.579, 0.4583, 0.8127], ["O", 0.3215, 0.1723, 0.9567], ["Sc", 0.9939, 0.8314, 0.9358], ["O", 0.157, 0.3311, 0.9562], ["Sc", 0.1795, 0.1833, 0.6942], ["O", 0.5872, 0.0921, 0.7791], ["Sc", 0.1106, 0.9317, 0.8134], ["O", 0.6516, 0.8185, 0.9592], ["Sc", 0.4863, 0.6485, 0.9385], ["O", 0.305, 0.7814, 0.8961], ["Sc", 0.1921, 0.6856, 0.7497], ["O", 0.089, 0.3594, 0.8383], ["O", 0.8765, 0.0478, 0.8425], ["O", 0.65, 0.5069, 0.7262], ["O", 0.837, 0.6878, 0.6713], ["O", 0.326, 0.6599, 0.959], ["O", 0.3157, 0.2784, 0.8991], ["Sc", 0.2402, 0.1687, 0.7616], ["O", 0.3524, 0.8714, 0.7198], ["O", 0.4915, 0.4871, 0.9579], ["O", 0.0331, 0.1764, 0.897], ["O", 0.1818, 0.8584, 0.6676], ["Y", 0.8528, 0.0249, 0.6958], ["O", 0.4514, 0.2784, 0.7673], ["Sc", 0.866, 0.8633, 0.768], ["Sc", 0.9316, 0.4084, 0.8161], ["Sc", 0.8358, 0.4996, 0.9321], ["O", 0.1871, 0.5382, 0.7252], ["O", 0.1513, 0.833, 0.959], ["O", 0.0289, 0.166, 0.7243], ["Sc", 0.6887, 0.1974, 0.6942], ["O", 0.8127, 0.1373, 0.9576], ["Sc", 0.743, 0.6843, 0.893], ["O", 0.0218, 0.6776, 0.7318], ["O", 0.5436, 0.836, 0.8218], ["O", 0.3313, 0.3365, 0.7202], ["Sc", 0.4112, 0.0187, 0.7541], ["Sc", 0.9823, 0.9921, 0.8703], ["O", 0.8357, 0.6616, 0.9575], ["Sc", 0.4098, 0.696, 0.8752], ["Y", 0.0211, 0.8257, 0.7], ["Sc", 0.0426, 0.1809, 0.8136], ["O", 0.8284, 0.1772, 0.6681], ["O", 0.0664, 0.4373, 0.8958], ["Sc", 0.7737, 0.9657, 0.9301], ["Sc", 0.4835, 0.331, 0.9309], ["O", 0.6864, 0.6881, 0.7762], ["O", 0.3987, 0.5676, 0.7809], ["Sc", 0.5237, 0.4576, 0.8561], ["Y", 0.3304, 0.5192, 0.6964], ["O", 0.7793, 0.4193, 0.7909], ["Sc", 0.5226, 0.4896, 0.772], ["Sc", 0.2571, 0.5184, 0.8133], ["O", 0.3268, 0.5401, 0.9071], ["Sc", 0.6769, 0.6769, 0.6986], ["Y", 0.3303, 0.9325, 0.9298], ["Sc", 0.7054, 0.0306, 0.8233], ["O", 0.9397, 0.5658, 0.8389], ["O", 0.5395, 0.0568, 0.8385], ["O", 0.9105, 0.2358, 0.7888], ["Y", 0.8297, 0.4985, 0.7462], ["O", 0.6733, 0.841, 0.6704], ["O", 0.7549, 0.9659, 0.7784], ["O", 0.1822, 0.339, 0.6685], ["O", 0.7915, 0.2514, 0.8452], ["Y", 0.5428, 0.7827, 0.7725], ["O", 0.356, 0.8227, 0.7766], ["Sc", 0.3794, 0.876, 0.8213], ["O", 0.9702, 0.8257, 0.8478], ["O", 0.7128, 0.073, 0.901], ["O", 0.2075, 0.0339, 0.7212], ["O", 0.9337, 0.6681, 0.9042], ["O", 0.3467, 0.1851, 0.669], ["O", 0.5175, 0.5117, 0.6719], ["O", 0.4764, 0.1376, 0.9073], ["O", 0.1586, 0.981, 0.9046], ["O", 0.832, 0.3097, 0.7302], ["O", 0.0997, 0.5266, 0.7836], ["O", 0.5086, 0.1665, 0.7167], ["Y", 0.1008, 0.7186, 0.8684], ["O", 0.5152, 0.0157, 0.6681], ["Sc", 0.5091, 0.3433, 0.7], ["Sc", 0.3464, 0.0141, 0.6898], ["O", 0.3633, 0.6945, 0.6678], ["O", 0.5199, 0.7026, 0.7203], ["O", 0.956, 0.763, 0.7888], ["O", 0.2475, 0.9238, 0.8451], ["O", 0.5892, 0.7482, 0.9004], ["Sc", 0.8179, 0.6325, 0.8199], ["Sc", 0.8999, 0.2542, 0.8837], ["Sc", 0.1574, 0.4991, 0.9364], ["O", 0.6942, 0.646, 0.8519], ["O", 0.0193, 0.0141, 0.6696], ["O", 0.3695, 0.5033, 0.8505], ["O", 0.9882, 0.495, 0.957], ["O", 0.0473, 0.0354, 0.7847], ["O", 0.6169, 0.4791, 0.9014], ["Sc", 0.6168, 0.1898, 0.8732], ["O", 0.1957, 0.3086, 0.7837], ["O", 0.5082, 0.0064, 0.9591], ["Y", 0.0717, 0.3517, 0.7512], ["O", 0.8712, 0.883, 0.9067], ["Sc", 0.3016, 0.1098, 0.8722], ["Sc", 0.7567, 0.1331, 0.7581], ["Sc", 0.5044, 0.85, 0.695], ["O", 0.7764, 0.3273, 0.9046], ["O", 0.4907, 0.2575, 0.8532], ["O", 0.1587, 0.1185, 0.8436], ["O", 0.6571, 0.3364, 0.957]]}, "structure_after_r2scan": {"lattice_angstrom": [[9.567, 5.524, 0.0], [-9.567, 5.524, 0.0], [0.0, 0.0, 44.657]], "sites_fractional": [["Ga", 0.0031, 0.5012, 0.6211], ["Ga", 0.1706, 0.8366, 0.6276], ["Ga", 0.0058, 0.0004, 0.6287], ["Ga", 0.1719, 0.3335, 0.6287], ["Ga", 0.3409, 0.6705, 0.6284], ["Ga", 0.3383, 0.1699, 0.6279], ["Ga", 0.505, 0.5015, 0.6303], ["Ga", 0.6698, 0.8333, 0.6295], ["Ga", 0.5063, 0.0022, 0.6274], ["Ga", 0.668, 0.3335, 0.6301], ["Ga", 0.8359, 0.6699, 0.6307], ["Ga", 0.835, 0.167, 0.6284], ["N", 0.1716, 0.6685, 0.614], ["N", 0.3388, 0.0029, 0.6137], ["N", 0.1703, 0.167, 0.6137], ["N", 0.3383, 0.5015, 0.6145], ["N", 0.5062, 0.8362, 0.6135], ["N", 0.5048, 0.3367, 0.6143], ["N", 0.6697, 0.6672, 0.6147], ["N", 0.8376, 0.0005, 0.6146], ["N", 0.671, 0.1708, 0.6137], ["N", 0.8351, 0.5019, 0.6151], ["N", 0.0017, 0.8325, 0.614], ["N", 0.0041, 0.3339, 0.6141], ["Ga", 0.1693, 0.6688, 0.5695], ["Ga", 0.3346, 0.0011, 0.5702], ["Ga", 0.1671, 0.1662, 0.5703], ["Ga", 0.3347, 0.5001, 0.5708], ["Ga", 0.5016, 0.8341, 0.5702], ["Ga", 0.5005, 0.3342, 0.5707], ["Ga", 0.6666, 0.6667, 0.571], ["Ga", 0.8336, 0.9993, 0.5708], ["Ga", 0.667, 0.1674, 0.5703], ["Ga", 0.8311, 0.5004, 0.5702], ["Ga", 0.9995, 0.8331, 0.5705], ["Ga", 0.0006, 0.3314, 0.5696], ["N", 0.0, 0.5, 0.5558], ["N", 0.1667, 0.8333, 0.5558], ["N", 0.0, 0.0, 0.5558], ["N", 0.1667, 0.3333, 0.5558], ["N", 0.3333, 0.6667, 0.5558], ["N", 0.3333, 0.1667, 0.5558], ["N", 0.5, 0.5, 0.5558], ["N", 0.6667, 0.8333, 0.5558], ["N", 0.5, 0.0, 0.5558], ["N", 0.6667, 0.3333, 0.5558], ["N", 0.8333, 0.6667, 0.5558], ["N", 0.8333, 0.1667, 0.5558], ["Ga", 0.0, 0.5, 0.512], ["Ga", 0.1667, 0.8333, 0.512], ["Ga", 0.0, 0.0, 0.512], ["Ga", 0.1667, 0.3333, 0.512], ["Ga", 0.3333, 0.6667, 0.512], ["Ga", 0.3333, 0.1667, 0.512], ["Ga", 0.5, 0.5, 0.512], ["Ga", 0.6667, 0.8333, 0.512], ["Ga", 0.5, 0.0, 0.512], ["Ga", 0.6667, 0.3333, 0.512], ["Ga", 0.8333, 0.6667, 0.512], ["Ga", 0.8333, 0.1667, 0.512], ["N", 0.1667, 0.6667, 0.4976], ["N", 0.3333, 1.0, 0.4976], ["N", 0.1667, 0.1667, 0.4976], ["N", 0.3333, 0.5, 0.4976], ["N", 0.5, 0.8333, 0.4976], ["N", 0.5, 0.3333, 0.4976], ["N", 0.6667, 0.6667, 0.4976], ["N", 0.8333, 1.0, 0.4976], ["N", 0.6667, 0.1667, 0.4976], ["N", 0.8333, 0.5, 0.4976], ["N", 0.0, 0.8333, 0.4976], ["N", 1.0, 0.3333, 0.4976], ["Ga", 0.1667, 0.6667, 0.4538], ["Ga", 0.3333, 1.0, 0.4538], ["Ga", 0.1667, 0.1667, 0.4538], ["Ga", 0.3333, 0.5, 0.4538], ["Ga", 0.5, 0.8333, 0.4538], ["Ga", 0.5, 0.3333, 0.4538], ["Ga", 0.6667, 0.6667, 0.4538], ["Ga", 0.8333, 1.0, 0.4538], ["Ga", 0.6667, 0.1667, 0.4538], ["Ga", 0.8333, 0.5, 0.4538], ["Ga", 0.0, 0.8333, 0.4538], ["Ga", 1.0, 0.3333, 0.4538], ["N", 0.0, 0.5, 0.4395], ["N", 0.1667, 0.8333, 0.4395], ["N", 0.0, 0.0, 0.4395], ["N", 0.1667, 0.3333, 0.4395], ["N", 0.3333, 0.6667, 0.4395], ["N", 0.3333, 0.1667, 0.4395], ["N", 0.5, 0.5, 0.4395], ["N", 0.6667, 0.8333, 0.4395], ["N", 0.5, 0.0, 0.4395], ["N", 0.6667, 0.3333, 0.4395], ["N", 0.8333, 0.6667, 0.4395], ["N", 0.8333, 0.1667, 0.4395], ["Ga", 0.0, 0.5, 0.3957], ["Ga", 0.1667, 0.8333, 0.3957], ["Ga", 0.0, 0.0, 0.3957], ["Ga", 0.1667, 0.3333, 0.3957], ["Ga", 0.3333, 0.6667, 0.3957], ["Ga", 0.3333, 0.1667, 0.3957], ["Ga", 0.5, 0.5, 0.3957], ["Ga", 0.6667, 0.8333, 0.3957], ["Ga", 0.5, 0.0, 0.3957], ["Ga", 0.6667, 0.3333, 0.3957], ["Ga", 0.8333, 0.6667, 0.3957], ["Ga", 0.8333, 0.1667, 0.3957], ["N", 0.1667, 0.6667, 0.3813], ["N", 0.3333, 1.0, 0.3813], ["N", 0.1667, 0.1667, 0.3813], ["N", 0.3333, 0.5, 0.3813], ["N", 0.5, 0.8333, 0.3813], ["N", 0.5, 0.3333, 0.3813], ["N", 0.6667, 0.6667, 0.3813], ["N", 0.8333, 1.0, 0.3813], ["N", 0.6667, 0.1667, 0.3813], ["N", 0.8333, 0.5, 0.3813], ["N", 0.0, 0.8333, 0.3813], ["N", 1.0, 0.3333, 0.3813], ["H", 0.3333, 1.0, 0.3585], ["H", 0.1667, 0.1667, 0.3585], ["H", 0.3333, 0.5, 0.3585], ["H", 0.5, 0.8333, 0.3585], ["H", 0.6667, 0.6667, 0.3585], ["H", 0.6667, 0.1667, 0.3585], ["H", 0.8333, 0.5, 0.3585], ["H", 0.0, 0.8333, 0.3585], ["H", 1.0, 0.3333, 0.3585], ["Ga", 0.9948, 0.499, 0.9992], ["Ga", 0.161, 0.8314, 0.0007], ["Ga", 0.9953, 0.9995, 0.0001], ["Ga", 0.1637, 0.3329, 0.9987], ["Ga", 0.3302, 0.6667, 0.0004], ["Ga", 0.329, 0.1651, 0.999], ["Ga", 0.4955, 0.4964, 0.9995], ["Ga", 0.6622, 0.8313, 0.0], ["Ga", 0.4977, 0.9986, 0.0009], ["Ga", 0.6619, 0.3333, 0.0], ["Ga", 0.8278, 0.6641, 0.9996], ["Ga", 0.831, 0.1649, 0.0001], ["N", 0.1621, 0.6648, 0.0142], ["N", 0.3298, 0.9994, 0.0141], ["N", 0.163, 0.1663, 0.0138], ["N", 0.3299, 0.4983, 0.0141], ["N", 0.4969, 0.8321, 0.0148], ["N", 0.4955, 0.3308, 0.0142], ["N", 0.6619, 0.6639, 0.0141], ["N", 0.8291, 0.9977, 0.0146], ["N", 0.6648, 0.1679, 0.0143], ["N", 0.8293, 0.4983, 0.0142], ["N", 0.9944, 0.8325, 0.0144], ["N", 0.9975, 0.333, 0.0137], ["Ga", 0.166, 0.6663, 0.0579], ["Ga", 0.3329, 0.0003, 0.0578], ["Ga", 0.1664, 0.167, 0.0576], ["Ga", 0.3329, 0.4995, 0.0577], ["Ga", 0.4997, 0.8331, 0.0582], ["Ga", 0.4994, 0.333, 0.0579], ["Ga", 0.6661, 0.6662, 0.0577], ["Ga", 0.8328, 0.9996, 0.0581], ["Ga", 0.6667, 0.1672, 0.0579], ["Ga", 0.833, 0.4999, 0.0579], ["Ga", 0.999, 0.8333, 0.058], ["Ga", 0.0001, 0.3335, 0.0576], ["N", 0.0, 0.5, 0.0725], ["N", 0.1667, 0.8333, 0.0725], ["N", 0.0, 0.0, 0.0725], ["N", 0.1667, 0.3333, 0.0725], ["N", 0.3333, 0.6667, 0.0725], ["N", 0.3333, 0.1667, 0.0725], ["N", 0.5, 0.5, 0.0725], ["N", 0.6667, 0.8333, 0.0725], ["N", 0.5, 0.0, 0.0725], ["N", 0.6667, 0.3333, 0.0725], ["N", 0.8333, 0.6667, 0.0725], ["N", 0.8333, 0.1667, 0.0725], ["Ga", 0.0, 0.5, 0.1163], ["Ga", 0.1667, 0.8333, 0.1163], ["Ga", 0.0, 0.0, 0.1163], ["Ga", 0.1667, 0.3333, 0.1163], ["Ga", 0.3333, 0.6667, 0.1163], ["Ga", 0.3333, 0.1667, 0.1163], ["Ga", 0.5, 0.5, 0.1163], ["Ga", 0.6667, 0.8333, 0.1163], ["Ga", 0.5, 0.0, 0.1163], ["Ga", 0.6667, 0.3333, 0.1163], ["Ga", 0.8333, 0.6667, 0.1163], ["Ga", 0.8333, 0.1667, 0.1163], ["N", 0.1667, 0.6667, 0.1307], ["N", 0.3333, 1.0, 0.1307], ["N", 0.1667, 0.1667, 0.1307], ["N", 0.3333, 0.5, 0.1307], ["N", 0.5, 0.8333, 0.1307], ["N", 0.5, 0.3333, 0.1307], ["N", 0.6667, 0.6667, 0.1307], ["N", 0.8333, 1.0, 0.1307], ["N", 0.6667, 0.1667, 0.1307], ["N", 0.8333, 0.5, 0.1307], ["N", 0.0, 0.8333, 0.1307], ["N", 1.0, 0.3333, 0.1307], ["Ga", 0.1667, 0.6667, 0.1745], ["Ga", 0.3333, 1.0, 0.1745], ["Ga", 0.1667, 0.1667, 0.1745], ["Ga", 0.3333, 0.5, 0.1745], ["Ga", 0.5, 0.8333, 0.1745], ["Ga", 0.5, 0.3333, 0.1745], ["Ga", 0.6667, 0.6667, 0.1745], ["Ga", 0.8333, 1.0, 0.1745], ["Ga", 0.6667, 0.1667, 0.1745], ["Ga", 0.8333, 0.5, 0.1745], ["Ga", 0.0, 0.8333, 0.1745], ["Ga", 1.0, 0.3333, 0.1745], ["N", 0.0, 0.5, 0.1888], ["N", 0.1667, 0.8333, 0.1888], ["N", 0.0, 0.0, 0.1888], ["N", 0.1667, 0.3333, 0.1888], ["N", 0.3333, 0.6667, 0.1888], ["N", 0.3333, 0.1667, 0.1888], ["N", 0.5, 0.5, 0.1888], ["N", 0.6667, 0.8333, 0.1888], ["N", 0.5, 0.0, 0.1888], ["N", 0.6667, 0.3333, 0.1888], ["N", 0.8333, 0.6667, 0.1888], ["N", 0.8333, 0.1667, 0.1888], ["Ga", 0.0, 0.5, 0.2326], ["Ga", 0.1667, 0.8333, 0.2326], ["Ga", 0.0, 0.0, 0.2326], ["Ga", 0.1667, 0.3333, 0.2326], ["Ga", 0.3333, 0.6667, 0.2326], ["Ga", 0.3333, 0.1667, 0.2326], ["Ga", 0.5, 0.5, 0.2326], ["Ga", 0.6667, 0.8333, 0.2326], ["Ga", 0.5, 0.0, 0.2326], ["Ga", 0.6667, 0.3333, 0.2326], ["Ga", 0.8333, 0.6667, 0.2326], ["Ga", 0.8333, 0.1667, 0.2326], ["N", 0.1667, 0.6667, 0.247], ["N", 0.3333, 1.0, 0.247], ["N", 0.1667, 0.1667, 0.247], ["N", 0.3333, 0.5, 0.247], ["N", 0.5, 0.8333, 0.247], ["N", 0.5, 0.3333, 0.247], ["N", 0.6667, 0.6667, 0.247], ["N", 0.8333, 1.0, 0.247], ["N", 0.6667, 0.1667, 0.247], ["N", 0.8333, 0.5, 0.247], ["N", 0.0, 0.8333, 0.247], ["N", 1.0, 0.3333, 0.247], ["H", 0.3333, 1.0, 0.2698], ["H", 0.1667, 0.1667, 0.2698], ["H", 0.3333, 0.5, 0.2698], ["H", 0.5, 0.8333, 0.2698], ["H", 0.6667, 0.6667, 0.2698], ["H", 0.6667, 0.1667, 0.2698], ["H", 0.8333, 0.5, 0.2698], ["H", 0.0, 0.8333, 0.2698], ["H", 1.0, 0.3333, 0.2698], ["O", 0.6621, 0.3272, 0.6712], ["O", 0.6693, 0.0071, 0.7198], ["Y", 0.5529, 0.237, 0.8076], ["Sc", 0.1558, 0.165, 0.9341], ["O", 0.2772, 0.0004, 0.7879], ["Sc", 0.2002, 0.3679, 0.8801], ["O", 0.9885, 0.0021, 0.9579], ["O", 0.2566, 0.6699, 0.8392], ["Sc", 0.6636, 0.1648, 0.9378], ["O", 0.8434, 0.8273, 0.723], ["O", 0.563, 0.4381, 0.8125], ["O", 0.3224, 0.1758, 0.9576], ["Sc", 0.9887, 0.8274, 0.9362], ["O", 0.1565, 0.3314, 0.9567], ["Sc", 0.1795, 0.1724, 0.6949], ["O", 0.583, 0.0782, 0.7807], ["Sc", 0.0983, 0.9163, 0.8161], ["O", 0.653, 0.8227, 0.9586], ["Sc", 0.4893, 0.6494, 0.9371], ["O", 0.2977, 0.7702, 0.8968], ["Sc", 0.1898, 0.6738, 0.7503], ["O", 0.0797, 0.3501, 0.8391], ["O", 0.8703, 0.047, 0.8449], ["O", 0.6445, 0.4913, 0.7268], ["O", 0.8361, 0.6776, 0.6717], ["O", 0.3284, 0.6602, 0.9591], ["O", 0.3137, 0.2762, 0.8996], ["Sc", 0.2258, 0.1463, 0.7628], ["O", 0.3503, 0.8607, 0.7207], ["O", 0.492, 0.4889, 0.9579], ["O", 0.027, 0.1724, 0.8993], ["O", 0.1805, 0.8483, 0.668], ["Y", 0.8521, 0.0119, 0.6967], ["O", 0.4375, 0.2495, 0.7687], ["Sc", 0.8597, 0.8468, 0.7691], ["Sc", 0.9262, 0.3994, 0.8165], ["Sc", 0.8333, 0.4961, 0.9325], ["O", 0.1875, 0.5251, 0.7266], ["O", 0.1498, 0.836, 0.9598], ["O", 0.0299, 0.1507, 0.7258], ["Sc", 0.6876, 0.1842, 0.695], ["O", 0.8109, 0.1422, 0.9593], ["Sc", 0.7487, 0.6825, 0.8895], ["O", 0.0179, 0.664, 0.7323], ["O", 0.5345, 0.8251, 0.8243], ["O", 0.3324, 0.3254, 0.721], ["Sc", 0.4059, 0.0085, 0.7554], ["Sc", 0.9783, 0.9901, 0.8724], ["O", 0.8358, 0.6586, 0.9586], ["Sc", 0.4053, 0.6895, 0.8743], ["Y", 0.0198, 0.8132, 0.7007], ["Sc", 0.0357, 0.17, 0.8148], ["O", 0.8284, 0.1651, 0.669], ["O", 0.061, 0.4327, 0.8962], ["Sc", 0.7911, 0.9789, 0.9327], ["Sc", 0.4835, 0.3323, 0.931], ["O", 0.6816, 0.6654, 0.7772], ["O", 0.3931, 0.5502, 0.7824], ["Sc", 0.5148, 0.4492, 0.8566], ["Y", 0.3293, 0.5074, 0.6974], ["O", 0.7723, 0.4132, 0.791], ["Sc", 0.51, 0.4665, 0.7714], ["Sc", 0.2488, 0.5079, 0.814], ["O", 0.3218, 0.5338, 0.9076], ["Sc", 0.6746, 0.6644, 0.6994], ["Y", 0.3257, 0.9253, 0.9299], ["Sc", 0.6975, 0.0226, 0.8247], ["O", 0.9277, 0.5533, 0.8391], ["O", 0.5308, 0.0466, 0.8402], ["O", 0.9026, 0.2219, 0.7897], ["Y", 0.826, 0.4836, 0.7457], ["O", 0.672, 0.83, 0.6713], ["O", 0.7492, 0.9486, 0.7801], ["O", 0.1812, 0.328, 0.6692], ["O", 0.7811, 0.2438, 0.845], ["Y", 0.5374, 0.7647, 0.7755], ["O", 0.3549, 0.8077, 0.7771], ["Sc", 0.3696, 0.8689, 0.8216], ["O", 0.9631, 0.8204, 0.852], ["O", 0.7151, 0.0706, 0.9029], ["O", 0.2058, 0.0208, 0.722], ["O", 0.9331, 0.6644, 0.9052], ["O", 0.3456, 0.1737, 0.6696], ["O", 0.5161, 0.5011, 0.6722], ["O", 0.4724, 0.1324, 0.9084], ["O", 0.1552, 0.9843, 0.9066], ["O", 0.83, 0.2942, 0.7314], ["O", 0.0925, 0.5134, 0.7839], ["O", 0.508, 0.1554, 0.7173], ["Y", 0.0915, 0.7038, 0.8688], ["O", 0.514, 0.0043, 0.6689], ["Sc", 0.5075, 0.3303, 0.6997], ["Sc", 0.3452, 0.0018, 0.6907], ["O", 0.3612, 0.6825, 0.6687], ["O", 0.5185, 0.6899, 0.7213], ["O", 0.9499, 0.7505, 0.7909], ["O", 0.24, 0.9145, 0.8473], ["O", 0.5818, 0.7303, 0.8973], ["Sc", 0.7956, 0.6034, 0.8167], ["Sc", 0.895, 0.2493, 0.8834], ["Sc", 0.1581, 0.4999, 0.9364], ["O", 0.6864, 0.6302, 0.8494], ["O", 0.0191, 0.0042, 0.6702], ["O", 0.3604, 0.4952, 0.8509], ["O", 0.9886, 0.4958, 0.9575], ["O", 0.038, 0.02, 0.7867], ["O", 0.6183, 0.4789, 0.9014], ["Sc", 0.6114, 0.186, 0.8743], ["O", 0.1882, 0.2925, 0.7843], ["O", 0.5019, 0.0051, 0.9599], ["Y", 0.0653, 0.3377, 0.7519], ["O", 0.8644, 0.8757, 0.908], ["Sc", 0.2955, 0.1021, 0.8731], ["Sc", 0.7503, 0.1147, 0.7592], ["Sc", 0.5021, 0.8372, 0.6963], ["O", 0.7717, 0.3224, 0.9048], ["O", 0.4853, 0.2501, 0.8544], ["O", 0.152, 0.1119, 0.845], ["O", 0.6554, 0.3349, 0.9575]]}, "definitions": "The barrier for holes is the channel's valence edge less the insulator's, and that for electrons is the insulator's conduction edge less the channel's. By our own rule, the glass's valence edge passes over one filled level for every 20 anions, which in oxides usually puts it 0.2 to 0.7 eV under the highest, and with nitrogen can put it further. Its conduction edge passes over up to as many empty levels that are spread over fewer than ten atoms.", "run_times": ["r²SCAN and HSE06 on the channel's crystal (4 atoms): 11 s on 16 vCPUs (Intel Xeon).", "melt, quench and vibrations of the glass with PET-MAD, 6 runs (100 atoms): 1,062 to 2,041 s each on 4 vCPUs (AMD EPYC, Intel Xeon).", "r²SCAN relaxation of the glass in the DFT code, 6 runs (100 atoms): 71 to 405 s each on 16 vCPUs (AMD EPYC, Intel Xeon).", "levels of the glass in the DFT code, once with HSE06 and twice with dielectric-dependent PBE0, 6 runs (100 atoms): 217 to 459 s each on 16 vCPUs (AMD EPYC, Intel Xeon).", "melt and quench of the insulator on the channel with PET-MAD, 10 runs (287 atoms): 608 to 1,584 s each on 16 vCPUs (AMD EPYC, Intel Xeon).", "r²SCAN relaxation of the stack in the DFT code, 10 runs (377 atoms): 322 to 886 s each on 16 vCPUs (AMD EPYC, Intel Xeon)."]}